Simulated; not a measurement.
{"formula": "La3ScSe4", "space_group": "Cmmm", "property": "optical response and colour of a metal", "method": {"name": "r²SCAN+rVV10", "program": "dft", "known_error": "In our tests on 21 metals, its reflectance near 633 nm missed the measured one by 4 percentage points in the median, but by 19 to 28 in copper, TiN and AuAl₂, and in an earlier test by 38 in VN."}, "notes": ["The spectrum is that of independent particles, without local fields or spin–orbit coupling. The free electrons' damping isn't calculated, but taken as 0.1 eV. The transitions between bands are smeared by 0.1 eV, and their lifetimes, which would smooth peaks and dips, are left out.", "A reflectance is a flat surface's at normal incidence, and the colour is that of its mirror reflection in daylight. They and ε are means over polarisations. The film is free-standing and has that mean ε, and the sunlight is AM1.5G. The sphere is far smaller than the wavelength, and a value for a range is a mean over photon energy. The dip is the lowest clear local minimum from 390 to 750 nm, and its place is only rough.", "r²SCAN+rVV10 misplaces the f levels of La, so the transitions from or to them are unreliable.", "The lowest plasmon is taken as the first energy at which ε₁ rises through zero with an ε₂ under 2, or under 5 if that zero is sharp. The strongest peak of energy loss can lie far higher. Over 8 eV ε₁ often grazes zero, so the plasmon can be many eV wide, and another zero could have counted. Its energy hasn't been tested against measurement."], "structure": {"cell": {"a": 8.457, "b": 11.862, "c": 4.17}, "sites": [["La", "2a", 0, 0, 0], ["La", "4f", 0.25, 0.25, 0.5], ["Sc", "2b", 0.5, 0, 0], ["Se", "4h", 0.2735, 0, 0.5], ["Se", "4i", 0, 0.2629, 0]], "relaxed_in": "r²SCAN+rVV10", "starting_structure": "a calculated one from the Alexandria database"}, "values": {"unscreened_plasma_energy_of_free_electrons_eV": 4.8, "least_unscreened_plasma_energy_over_polarisations_eV": 4.61, "polarisation_of_plasmon_and_onset": "none, as they are those of the mean ε", "lowest_plasmon_eV": 11.39, "interband_onset_eV": null, "reflectance_percent": {"450 nm": 13, "550 nm": 20, "633 nm": 42, "650 nm": 49}, "permittivity_at_633_nm": {"ε1": -1.6, "ε2": 2.4}, "dip_in_reflectance": {"wavelength_nm": 400, "reflectance_percent": 10}, "interband_ε2": {"0.5 eV": 20, "0.75 eV": 5.9, "1 eV": 3.4, "1.25 eV": 3.0, "1.5 eV": 2.6, "2 eV": 2.1, "3 eV": 1.8, "5 eV": 6.7}, "plasmonic_quality_−ε1/ε2_at_633_nm": 0.67, "colour_CIELAB": {"L*": 56, "a*": 13, "b*": 20, "C*": 23}, "sunlight_absorbed_by_an_opaque_piece_percent": 43, "daylight_through_a_10_nm_film_percent": 74, "width_of_hyperbolic_range_eV": 0.0, "absorption_of_a_small_sphere_in_water_um2_per_um3": {"400 to 700 nm": 33, "700 to 1350 nm": 17}, "mean_interband_ε2_from_800_to_2500_nm": 5.3}, "ground_state": {"method": "r²SCAN+rVV10", "program": "dft", "energy_above_hull_meV_per_atom": 58, "magnetic_order": "none"}, "notes_on_the_results": {"notes": ["The free electrons' plasma energy is 4.80 eV (5.0 along a, 4.8 along b and 4.6 along c). The mean ε₁ first rises through zero at 2.15 eV, but with an ε₂ of 2.6 that is too damped to count as a plasmon. With such a loss a zero counts only if its width is under a fifth of its energy, and this one's width is 0.72 eV. The lowest zero that is sharp, or has little loss, is the plasmon at 11.39 eV.", "Up to 8 eV, the mean ε₂ of the transitions between bands has local peaks of 3.0 at 2.4 eV and 8.2 at 5.6 eV. It is already over 1 at 0.3 eV, the lowest energy that is looked at, so no onset is given. A clear window, in which it stays under 1 just above the plasmon, is looked for only where the plasmon lies under 5 eV.", "At 633 nm, depending on the polarisation, it reflects 42% along a, 43% along b and 40% along c, a contrast of 3 points.", "Between 0.5 and 5 eV, a small sphere of it in water absorbs with its most prominent peak at 1.81 eV, where its cross-section for each volume is 82 μm² per μm³ and ε is −3.3 + 2.1i. The sphere's plasmon needs ε₁ near −3.5 and a small ε₂.", "From 6.74 eV to 7.01 eV, ε₁ is negative for one polarisation and positive for another, and that is the widest of several such stretches. But to count as hyperbolic it has to be larger in size than ε₂ in both, and no such range is 0.05 eV wide. Within that stretch it comes nearest at 6.88 eV, where ε is 0.99 + 7.2i along a, −0.48 + 7.3i along b and 0.61 + 6.6i along c."]}, "run_times": {"this_property": ["r²SCAN+rVV10 single point with independent-particle optics (8 atoms, 288 k-points, 144-point k-mesh for the optics, 155 bands, k·p interpolation between the k-points): 96 s on 4 vCPUs (AMD EPYC)."]}}